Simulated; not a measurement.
{"formula": "Mg6NiCrO8", "space_group": "P4/mmm", "property": "phonon spectrum", "method": {"name": "harmonic phonons by finite displacements in r²SCAN+U", "program": "Our DFT code for the forces and phonopy 4.13 for the interpolation, with our own scripts for the force constants and sums", "known_error": "In our tests of r²SCAN, 11 of 136 crystals with a measured structure had an imaginary mode, and in 7 crystals whose lowest mode was at 20i to 73i cm⁻¹, VASP's lay within 9 cm⁻¹ of it."}, "notes": ["The force constants are from frozen waves at 8 distinct wavevectors, on a superlattice that is at least 8 Å across.", "Its magnetic state has less symmetry than its space group, as has any distortion that comes with it, which can split modes, and where it makes two kinds of one named point, the softer is listed.", "The electrons are smeared by 0.15 eV, which weakens any anomaly that comes from the Fermi surface.", "The zone's boundary is listed only where a wave doubles the cell.", "r²SCAN can invent an imaginary mode in a magnetic metal: in our test it gave a stable ferromagnet (hcp Co) a large one, in two programs.", "The k-points can move a metal's low modes far: in our tests a denser mesh raised one by half in one metal, and made a large imaginary one real in another.", "The dispersion's lines are in the reciprocal axes of the conventional cell, and run from Γ up to the wave that doubles the primitive cell. A point with * is interpolated, which is least sure for the lowest branches, and can make a real mode imaginary. On a superlattice under 10 Å across, a low mode with * can be off by half or more, as one was in our test of HfVGe. The moments make some equivalent directions unlike. Each line is only one of those, and its indices don't say which.", "A negative frequency is an imaginary one.", "The remaining notes are on the crystal's structure and ground state.", "r²SCAN+U can choose the wrong magnetic order, or give one to a crystal that really has none."], "caution": "Some of these results are doubtful; see the notes after them.", "values": {"has_imaginary_modes": true, "most_imaginary_frequency_cm-1": -364, "most_imaginary_at": "X", "highest_frequency_cm-1": 678, "optical_frequencies_at_gamma_cm-1": [177, 178, 205, 208, 209, 215, 216, 268, 273, 279, 293, 320, 324, 332, 348, 351, 357, 362, 365, 381, 384, 390, 394, 395, 400, 402, 416, 417, 430, 437, 441, 444, 447, 459, 467, 472, 472, 476, 478, 484, 522, 530, 534, 599, 643], "frequencies_at_zone_boundary_cm-1": {"X": [-364, 152, 155, 167, 168, 187, 217, 239, 247, 252, 254, 278, 283, 291, 303, 311, 312, 320, 322, 337, 352, 361, 362, 372, 384, 391, 391, 395, 395, 404, 406, 416, 429, 433, 441, 453, 455, 457, 464, 480, 480, 483, 501, 511, 559, 571, 601, 606], "R": [-364, 154, 160, 173, 184, 193, 211, 222, 245, 253, 254, 259, 273, 280, 306, 315, 326, 334, 335, 341, 352, 357, 366, 371, 374, 396, 398, 404, 405, 406, 409, 414, 416, 417, 421, 440, 452, 469, 470, 479, 479, 494, 506, 513, 545, 553, 611, 623], "M": [-138, -102, 195, 203, 207, 216, 239, 244, 247, 251, 251, 255, 258, 262, 269, 291, 299, 299, 300, 329, 333, 337, 339, 342, 344, 354, 356, 361, 363, 366, 389, 401, 413, 454, 463, 472, 474, 478, 479, 483, 507, 533, 555, 555, 563, 563, 582, 583], "A": [-137, -101, 193, 203, 208, 216, 237, 241, 245, 252, 252, 253, 258, 261, 267, 268, 270, 289, 291, 334, 342, 342, 344, 344, 346, 361, 390, 391, 398, 403, 404, 419, 424, 426, 435, 437, 457, 458, 472, 488, 491, 501, 551, 551, 581, 582, 586, 595], "Z": [103, 104, 111, 113, 153, 198, 210, 212, 221, 240, 243, 264, 269, 302, 310, 314, 323, 326, 361, 363, 364, 371, 379, 382, 390, 400, 400, 402, 404, 413, 422, 427, 435, 442, 445, 447, 462, 473, 478, 486, 486, 489, 498, 518, 520, 525, 579, 678]}, "dispersion_cm-1": {"(ζ, 0, 0)": {"ζ = 0": [0, 0, 0, 177, 178, 205, 208, 209, 215, 217, 268, 273, 279, 293, 320, 324, 332, 348, 351, 357, 362, 365, 381, 384, 390, 394, 395, 400, 402, 416, 417, 430, 437, 441, 444, 447, 459, 467, 472, 472, 476, 478, 484, 522, 530, 534, 599, 643], "ζ = 1/4*": [-102, 97, 103, 183, 190, 196, 199, 216, 219, 247, 275, 276, 292, 297, 302, 303, 317, 320, 323, 353, 366, 373, 376, 382, 388, 391, 394, 400, 403, 408, 410, 411, 416, 439, 442, 444, 446, 462, 465, 466, 468, 484, 516, 521, 528, 569, 586, 612], "ζ = 1/2": [-364, 152, 155, 167, 168, 187, 217, 239, 247, 252, 254, 278, 283, 291, 303, 311, 312, 320, 322, 337, 352, 361, 362, 372, 384, 391, 391, 395, 395, 404, 406, 416, 429, 433, 441, 453, 455, 457, 464, 480, 480, 483, 501, 511, 559, 571, 601, 606]}, "(ζ, ζ, 0)": {"ζ = 0": [0, 0, 0, 177, 178, 205, 208, 209, 215, 217, 268, 273, 279, 293, 320, 324, 332, 348, 351, 357, 362, 365, 381, 384, 390, 394, 395, 400, 402, 416, 417, 430, 437, 441, 444, 447, 459, 467, 472, 472, 476, 478, 484, 522, 530, 534, 599, 643], "ζ = 1/4*": [48, 148, 152, 173, 184, 203, 208, 215, 248, 253, 260, 283, 290, 292, 296, 298, 306, 309, 332, 345, 349, 362, 377, 385, 388, 391, 396, 396, 400, 401, 404, 414, 415, 417, 427, 440, 443, 445, 466, 474, 483, 483, 520, 538, 545, 570, 581, 598], "ζ = 1/2": [-138, -102, 195, 203, 207, 216, 239, 244, 247, 251, 251, 255, 258, 262, 269, 291, 299, 299, 300, 329, 333, 337, 339, 342, 344, 354, 356, 361, 363, 366, 389, 401, 413, 454, 463, 472, 474, 478, 479, 483, 507, 533, 555, 555, 563, 563, 582, 583]}, "(0, 0, ζ)": {"ζ = 0": [0, 0, 0, 177, 178, 205, 208, 209, 215, 217, 268, 273, 279, 293, 320, 324, 332, 348, 351, 357, 362, 365, 381, 384, 390, 394, 395, 400, 402, 416, 417, 430, 437, 441, 444, 447, 459, 467, 472, 472, 476, 478, 484, 522, 530, 534, 599, 643], "ζ = 1/4*": [55, 56, 89, 152, 154, 208, 209, 211, 230, 232, 257, 267, 272, 287, 315, 319, 327, 340, 359, 360, 362, 368, 379, 383, 390, 399, 399, 399, 401, 416, 419, 429, 436, 445, 445, 450, 462, 466, 472, 478, 479, 485, 491, 521, 528, 529, 586, 664], "ζ = 1/2": [103, 104, 111, 113, 153, 198, 210, 212, 221, 240, 243, 264, 269, 302, 310, 314, 323, 326, 361, 363, 364, 371, 379, 382, 390, 400, 400, 402, 404, 413, 422, 427, 435, 442, 445, 447, 462, 473, 478, 486, 486, 489, 498, 518, 520, 525, 579, 678]}}, "density_of_states": {"bin_width_cm-1": 40, "percent_of_modes": [0, 1, 1, 2, 5, 7, 9, 9, 8, 16, 15, 9, 5, 5, 4, 2, 0], "percent_imaginary": 1.7}, "mean_frequency_cm-1": null, "zero_point_energy_meV_per_atom": null, "vibrational_entropy_J_per_K_mol_atoms": null, "isochoric_heat_capacity_J_per_K_mol_atoms": null}, "structure": {"cell": {"a": 4.248, "c": 8.349}, "sites": [["Mg", "1a", 0, 0, 0], ["Mg", "1c", 0.5, 0.5, 0], ["Mg", "4i", 0, 0.5, 0.2523], ["Ni", "1b", 0, 0, 0.5], ["Cr", "1d", 0.5, 0.5, 0.5], ["O", "2e", 0, 0.5, 0.5], ["O", "2f", 0, 0.5, 0], ["O", "2g", 0, 0, 0.246], ["O", "2h", 0.5, 0.5, 0.2528]], "relaxed_in": "r²SCAN+U (U = 2.4 eV on Ni and 1 eV on Cr)", "starting_structure": "a calculated one from the Alexandria database"}, "ground_state": {"method": "r²SCAN+U", "program": "our DFT code", "energy_above_hull_meV_per_atom": 117, "magnetic_order": "ferromagnetic", "kind_of_order_is_decided_in_this_method": false}, "notes_on_the_results": {"notes": ["The imaginary modes weren't calculated again with more k-points, although too few can make one where the bands are steep.", "There are imaginary modes at 6 of the 8 wavevectors that were calculated. The lowest calculated mode is 364i cm⁻¹ at X. It has 100% of its kinetic energy on O, and moves the atoms mostly perpendicular to c. O moves furthest. So the crystal, as calculated, would distort at 0 K.", "The sums over the modes don't count as values, since they need every mode to be real. With every imaginary mode, which is 1.7% of all, taken as a real one of the same size, the sums over the zone give a mean frequency of 364 cm⁻¹, a zero-point energy of 67.7 meV per atom, and at 298 K an entropy of 15.9 and a heat capacity of 19.2 J/(K·mol of atoms).", "It's calculated as a metal, without LO–TO splitting, so if the real crystal has a gap, the top of each band of modes may be too low.", "The forces are those of its calculated ferromagnetic order at 0 K.", "Its d or f orbitals are ordered, and how its modes split depends on which of their states the search found.", "The remaining notes are on the crystal's structure and ground state.", "The lowest calculated mixture of competing phases rests on the fitted energy of Ni, with which that metal's compounds are usually off by 0.1 eV for each of its atoms, and seldom by over 0.3. Alloys and other metal-rich compounds of Ni are left out in r²SCAN+U, and one of them might lower the mixture.", "The magnetic order is undecided, since the lowest states are too close to rank with confidence.", "The ground state's Fermi level lies about 1.5 eV above a gap of about 0.4 eV, with 1 electron between them for every 16 atoms.", "The crystal comes out as a metal with its U, which suits insulators: a U favours moments, and an order of charges or orbitals that would open a gap can be missed."]}, "run_times": {"this_property": ["Our DFT code, r²SCAN+U single point, 80 runs (spin-polarised): from 17 s (16 atoms, 288 k-points) to 4.2 min (32 atoms, 144 k-points) on 16 vCPUs (Intel Xeon), summing to 2.6 h.", "phonopy, phonon spectrum and thermal properties from given force constants (16 atoms): 2 s on 4 vCPUs (AMD EPYC).", "phonopy, phonon density of states from given force constants (16 atoms): 2 s on 4 vCPUs (AMD EPYC).", "phonopy, phonon dispersion from given force constants (16 atoms): 2 s on 4 vCPUs (AMD EPYC).", "Together these used 41 vCPU-hours."]}}